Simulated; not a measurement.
{"formula": "La3MnGaSe7", "space_group": "P6_3", "property": "infrared spectrum", "method": {"name": "r²SCAN+rVV10, from the harmonic vibrations at Γ and the Born charges, with those charges from Berry phases, and with the electronic permittivity in HSE06", "program": "dft", "known_error": "In our tests of r²SCAN on 200 measured infrared and Raman lines of 41 crystals, half of the frequencies were within 1.6% and nine in ten within 7%, soft ones worst, but no intensity was compared with a measurement; none of those tests was on a magnet."}, "notes": ["By symmetry, the optical modes are 12E2, seen in Raman spectra alone; 11A + 11E1, seen in both Raman and infrared spectra; and 12B, seen in neither.", "Only a few kinds of bond are examined in naming a mode's motion, so it may also stretch others.", "The lines are at their harmonic, transverse frequencies. Stability away from Γ wasn't calculated. Intensities are areas, averaged over directions and for a mole of the formula as it's written. A relative one has the largest as 100, and is null where symmetry forbids the line. Brackets give the direction of the field that is absorbed. Only the main shares of the kinetic energy are given.", "The remaining notes are on the crystal's structure and ground state.", "Without a U, the gap in r²SCAN+rVV10 of a compound with moments on an open d shell can be several times too narrow.", "r²SCAN+rVV10 can choose the wrong magnetic order, or give one to a crystal that really has none."], "caution": "Some of these results are doubtful; see the notes after them.", "structure": {"cell": {"a": 10.582, "c": 6.333}, "sites": [["La", "6c", 0.1472, 0.3749, 0], ["Mn", "2a", 0, 0, 0.2834], ["Ga", "2b", "1/3", "2/3", 0.4138], ["Se", "2b", "1/3", "2/3", 0.7867], ["Se", "6c", 0.0923, 0.5734, 0.2699], ["Se", "6c", 0.0955, 0.2395, 0.5421]], "relaxed_in": "r²SCAN+rVV10", "starting_structure": "a measured one from the Crystallography Open Database"}, "values": {"infrared_active_lines": 22, "strongest_line_cm-1": 158, "its_intensity_km_per_mol": 667, "total_intensity_km_per_mol": 3535, "highest_polar_longitudinal_frequency_cm-1": 278, "lines": [{"frequency_cm-1": 41, "symmetry": "A (∥ c)", "relative_intensity": 3, "raman_active": true, "kinetic_energy": "La 60%, Se 37%"}, {"frequency_cm-1": 62, "symmetry": "E2", "relative_intensity": null, "raman_active": true, "kinetic_energy": "La 59%, Se 36%"}, {"frequency_cm-1": 63, "symmetry": "E1 (⊥ c)", "relative_intensity": 1, "raman_active": true, "kinetic_energy": "La 68%, Se 27%"}, {"frequency_cm-1": 65, "symmetry": "A (∥ c)", "relative_intensity": 7, "raman_active": true, "kinetic_energy": "Se 62%, Mn 22%"}, {"frequency_cm-1": 66, "symmetry": "E2", "relative_intensity": null, "raman_active": true, "kinetic_energy": "La 50%, Se 37%"}, {"frequency_cm-1": 67, "symmetry": "B", "relative_intensity": null, "raman_active": false, "kinetic_energy": "La 65%, Se 29%"}, {"frequency_cm-1": 72, "symmetry": "B", "relative_intensity": null, "raman_active": false, "kinetic_energy": "La 56%, Se 32%"}, {"frequency_cm-1": 78, "symmetry": "E1 (⊥ c)", "relative_intensity": 2, "raman_active": true, "kinetic_energy": "Se 47%, La 25%"}, {"frequency_cm-1": 83, "symmetry": "E2", "relative_intensity": null, "raman_active": true, "kinetic_energy": "La 48%, Se 33%, Ga 18%"}, {"frequency_cm-1": 87, "symmetry": "E1 (⊥ c)", "relative_intensity": 1, "raman_active": true, "kinetic_energy": "La 46%, Se 38%"}, {"frequency_cm-1": 94, "symmetry": "E2", "relative_intensity": null, "raman_active": true, "kinetic_energy": "Se 54%, La 30%"}, {"frequency_cm-1": 95, "symmetry": "E1 (⊥ c)", "relative_intensity": 9, "raman_active": true, "kinetic_energy": "Se 83%"}, {"frequency_cm-1": 102, "symmetry": "E2", "relative_intensity": null, "raman_active": true, "kinetic_energy": "Se 66%, Mn 21%"}, {"frequency_cm-1": 109, "symmetry": "A (∥ c)", "relative_intensity": 5, "raman_active": true, "kinetic_energy": "Se 40%, La 34%, Mn 17%"}, {"frequency_cm-1": 112, "symmetry": "E1 (⊥ c)", "relative_intensity": 46, "raman_active": true, "kinetic_energy": "Se 57%, La 36%"}, {"frequency_cm-1": 112, "symmetry": "A (∥ c)", "relative_intensity": 99, "raman_active": true, "kinetic_energy": "Mn 53%, Se 32%", "motion": "stretches Mn–Se"}, {"frequency_cm-1": 117, "symmetry": "B", "relative_intensity": null, "raman_active": false, "kinetic_energy": "Se 59%, La 29%"}, {"frequency_cm-1": 120, "symmetry": "B", "relative_intensity": null, "raman_active": false, "kinetic_energy": "Se 71%"}, {"frequency_cm-1": 121, "symmetry": "E2", "relative_intensity": null, "raman_active": true, "kinetic_energy": "Se 60%, Mn 38%"}, {"frequency_cm-1": 122, "symmetry": "B", "relative_intensity": null, "raman_active": false, "kinetic_energy": "La 57%, Se 43%"}, {"frequency_cm-1": 129, "symmetry": "A (∥ c)", "relative_intensity": 0, "raman_active": true, "kinetic_energy": "Se 77%"}, {"frequency_cm-1": 135, "symmetry": "E1 (⊥ c)", "relative_intensity": 4, "raman_active": true, "kinetic_energy": "Se 79%, La 20%"}, {"frequency_cm-1": 135, "symmetry": "B", "relative_intensity": null, "raman_active": false, "kinetic_energy": "Se 49%, La 40%"}, {"frequency_cm-1": 135, "symmetry": "E2", "relative_intensity": null, "raman_active": true, "kinetic_energy": "Se 61%, La 27%"}, {"frequency_cm-1": 139, "symmetry": "E1 (⊥ c)", "relative_intensity": 53, "raman_active": true, "kinetic_energy": "Se 79%"}, {"frequency_cm-1": 139, "symmetry": "E2", "relative_intensity": null, "raman_active": true, "kinetic_energy": "Se 64%, Mn 18%, La 17%", "motion": "stretches Mn–Se"}, {"frequency_cm-1": 145, "symmetry": "A (∥ c)", "relative_intensity": 6, "raman_active": true, "kinetic_energy": "Se 54%, La 43%"}, {"frequency_cm-1": 146, "symmetry": "E2", "relative_intensity": null, "raman_active": true, "kinetic_energy": "Se 74%, La 24%"}, {"frequency_cm-1": 147, "symmetry": "A (∥ c)", "relative_intensity": 4, "raman_active": true, "kinetic_energy": "Se 75%, La 23%"}, {"frequency_cm-1": 153, "symmetry": "A (∥ c)", "relative_intensity": 1, "raman_active": true, "kinetic_energy": "Se 88%"}, {"frequency_cm-1": 154, "symmetry": "B", "relative_intensity": null, "raman_active": false, "kinetic_energy": "Se 95%"}, {"frequency_cm-1": 158, "symmetry": "E1 (⊥ c)", "relative_intensity": 100, "raman_active": true, "kinetic_energy": "Se 67%, Mn 23%"}, {"frequency_cm-1": 159, "symmetry": "B", "relative_intensity": null, "raman_active": false, "kinetic_energy": "Se 81%"}, {"frequency_cm-1": 164, "symmetry": "E2", "relative_intensity": null, "raman_active": true, "kinetic_energy": "Se 86%"}, {"frequency_cm-1": 169, "symmetry": "E1 (⊥ c)", "relative_intensity": 96, "raman_active": true, "kinetic_energy": "Se 76%, La 18%"}, {"frequency_cm-1": 172, "symmetry": "B", "relative_intensity": null, "raman_active": false, "kinetic_energy": "Se 76%"}, {"frequency_cm-1": 174, "symmetry": "A (∥ c)", "relative_intensity": 18, "raman_active": true, "kinetic_energy": "La 48%, Se 46%"}, {"frequency_cm-1": 174, "symmetry": "E2", "relative_intensity": null, "raman_active": true, "kinetic_energy": "Se 83%, La 15%"}, {"frequency_cm-1": 186, "symmetry": "B", "relative_intensity": null, "raman_active": false, "kinetic_energy": "Mn 53%, Se 40%", "motion": "stretches Mn–Se"}, {"frequency_cm-1": 195, "symmetry": "E1 (⊥ c)", "relative_intensity": 0, "raman_active": true, "kinetic_energy": "Se 51%, Mn 32%", "motion": "stretches Mn–Se"}, {"frequency_cm-1": 202, "symmetry": "A (∥ c)", "relative_intensity": 3, "raman_active": true, "kinetic_energy": "Se 93%", "motion": "stretches Ga–Se symmetrically"}, {"frequency_cm-1": 204, "symmetry": "B", "relative_intensity": null, "raman_active": false, "kinetic_energy": "Se 82%", "motion": "stretches Ga–Se symmetrically"}, {"frequency_cm-1": 238, "symmetry": "E1 (⊥ c)", "relative_intensity": 45, "raman_active": true, "kinetic_energy": "Ga 53%, Se 46%", "motion": "stretches Ga–Se antisymmetrically"}, {"frequency_cm-1": 248, "symmetry": "E2", "relative_intensity": null, "raman_active": true, "kinetic_energy": "Ga 53%, Se 44%", "motion": "stretches Ga–Se antisymmetrically"}, {"frequency_cm-1": 267, "symmetry": "A (∥ c)", "relative_intensity": 28, "raman_active": true, "kinetic_energy": "Ga 54%, Se 46%", "motion": "stretches Ga–Se antisymmetrically"}, {"frequency_cm-1": 269, "symmetry": "B", "relative_intensity": null, "raman_active": false, "kinetic_energy": "Ga 56%, Se 44%", "motion": "stretches Ga–Se antisymmetrically"}]}, "ground_state": {"method": "r²SCAN+rVV10", "program": "dft", "energy_above_hull_meV_per_atom": 0, "magnetic_order": "antiferromagnetic"}, "notes_on_the_results": {"notes": ["The field's k-mesh was a little too coarse. So HSE06's response is corrected by half of the change that PBEsol+U shows from that mesh to a converged one, since HSE06's electronic permittivity changed by about that share in our tests. Uncorrected, the mean electronic permittivity is 7.27. In our tests HSE06's electronic permittivity was 5% below the measured one in MnO, and 7 to 25% below PBEsol+U's in four oxides.", "The second strongest line, at 112 cm⁻¹, is 99% as strong as the strongest, so a small error could make them change places.", "The Born charges, as means over directions and each element's atoms, are 4.30 for La, 2.34 for Mn, 2.59 for Ga and −2.55 for Se. A line's dipole needn't follow from the mean Born charges, since their principal values run from 3.47 to 5.38 for La, from 2.04 to 2.94 for Mn and from −3.10 to −1.80 for Se."]}, "run_times": {"this_property": ["r²SCAN+rVV10 finite-difference Γ-point phonons with their ground state (24 atoms, 45 k-points, spin-polarised): 82 min on 16 vCPUs (AMD EPYC).", "r²SCAN+rVV10 single point with Berry-phase polarisation, 25 runs (24 atoms, 45 k-points, spin-polarised): 6.7 to 13 min each on 16 vCPUs (AMD EPYC), summing to 3.2 h.", "HSE06 single point (24 atoms, 12 k-points, spin-polarised): 2.2 min on 16 vCPUs (AMD EPYC).", "HSE06 DFPT permittivity and Born charges with their ground state (24 atoms, 12 k-points, spin-polarised): 61 min on 32 vCPUs (AMD EPYC).", "PBEsol+U single point (24 atoms, 36 k-points, spin-polarised): 77 s on 4 vCPUs (AMD EPYC).", "PBEsol+U single point (24 atoms, 96 k-points, spin-polarised): 45 s on 16 vCPUs (AMD EPYC).", "PBEsol+U single point with band energies, 4 runs (24 atoms, 96 k-points, spin-polarised): from 66 s (bands at 21 k-points) to 2.2 min (bands at 47 k-points) on 16 vCPUs (AMD EPYC), summing to 6.9 min.", "PBEsol+U DFPT permittivity and Born charges with their ground state (24 atoms, 12 k-points, spin-polarised): 3.4 min on 16 vCPUs (AMD EPYC).", "PBEsol+U DFPT permittivity and Born charges with their ground state (24 atoms, 45 k-points, 288-point k-mesh for the field's response in a reduced basis, spin-polarised): 13 min on 32 vCPUs (AMD EPYC).", "Together these used 117 vCPU-hours."]}}